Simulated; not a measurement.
{"formula": "Sc6NiSe2", "space_group": "P-62m", "property": "magnetic ground state among collinear orders", "method": {"name": "r²SCAN", "program": "dft", "known_error": "On metals with no moment on V to Ni or in an f shell in our tests, it told rightly whether a magnet has a net moment or is an antiferromagnet in 4 of 7, gave moments to 7 of 18 that have no magnetic order, and made weak magnets' moments several times too large. Its competing phases and elements may have used any of our builds. Put on one zero, their energies agreed within 0.13 meV per atom in nine of ten, but about one magnetic run in fifty ended in another state."}, "notes": ["The moments are spins alone, and a site's is that within a sphere whose radius is about 0.4 of its atom's shortest bond.", "A label such as Sc1 counts that element's sites, in the structure's order."], "caution": "Some of these results are doubtful; see the notes after them.", "structure": {"cell": {"a": 7.467, "c": 3.651}, "sites": [["Sc", "3f", 0.4005, 0, 0], ["Sc", "3g", 0.7542, 0, 0.5], ["Ni", "1a", 0, 0, 0], ["Se", "2d", "1/3", "2/3", 0.5]], "relaxed_in": "r²SCAN", "starting_structure": "a calculated one from the Alexandria database"}, "values": {"magnetic_order": "ferromagnetic", "kind_of_order_is_decided_in_this_method": false, "net_moment_μB_per_formula_unit": 1.34, "magnetisation_T": 0.089, "site_moments_μB": {"Sc1": 0.12, "Sc2": 0.1, "Ni": 0.09}, "spin_polarisation_at_fermi_level_percent": -18, "list_of_orders": [{"order": "parallel spins", "energy_meV_per_magnetic_atom": 0}, {"order": "no moments", "energy_meV_per_magnetic_atom": 3.4}]}, "ground_state": {"method": "r²SCAN", "program": "dft", "energy_above_hull_meV_per_atom": 75}, "notes_on_the_results": {"notes": ["By their coarse meshes of k-points, the list's energies can be several meV off.", "The polarisation is averaged over about 0.1 eV, and is negative since it favours the minority spin.", "The magnetic order is undecided, since the lowest states are too close to rank with confidence. One of them has no moments, and the values are for another. The pairs that Se bridges at over 140° are Sc–Se–Sc at 5.47 Å (141°). DFT often gives a metal weak moments that the real one lacks, so this one's may not be real.", "This is the lowest state found from eight collinear starts. The list's distances and energies, per Sc or Ni atom, are from rougher runs with fewer k-points, on the structure relaxed from parallel spins. With the full k-points, and relaxed only where that promised a gain, the best other state lies 3.2 meV per Sc or Ni atom higher."]}}